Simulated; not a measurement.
{"formula": "HfB2O5", "space_group": "P2_1/c", "property": "the elastic constants, and the bulk, shear and Young's moduli, in a hybrid", "method": {"name": "small strains in a hybrid, starting from the crystal as relaxed in HSEsol", "program": "dft", "run_in": "HSEsol", "as_run": ["The DFT code strained the relaxed crystal in HSEsol. Its stresses are corrected for a coarse k-mesh by runs of r²SCAN."], "in_general": "The crystal is strained slightly along each independent direction, in the hybrid that relaxed it and its own magnetic order. Each cell's atoms are relaxed on a coarse k-mesh, and r²SCAN's change of stress on a fine one corrects for that, except in a magnetic or correlated insulator, or where a strain nearly closes r²SCAN's gap. The moduli are Hill's means at 0 K. The DFT code relaxes the crystal and each strained cell's atoms, and gives the stresses. Our own scripts combine them and fit the constants."}, "notes": ["The DFT code strained the relaxed crystal in HSEsol. Its stresses are corrected for a coarse k-mesh by runs of r²SCAN."], "structure": {"cell": {"a": 4.355, "b": 6.855, "c": 8.909, "beta": 90.7}, "sites": [["Hf", "4e", 0.001, 0.1124, 0.1709], ["B", "4e", 0.464, 0.0874, 0.6667], ["B", "4e", 0.4729, 0.7289, 0.5765], ["O", "4e", 0.2126, 0.5912, 0.8204], ["O", "4e", 0.2312, 0.5967, 0.5322], ["O", "4e", 0.3047, 0.1549, 0.8081], ["O", "4e", 0.3302, 0.6047, 0.1504], ["O", "4e", 0.3469, 0.2221, 0.5548]], "relaxed_in": "HSEsol", "starting_structure": "a calculated one from the Materials Project"}, "values": {"bulk_modulus_in_GPa": 250, "shear_modulus_in_GPa": 154, "Young's_modulus_in_GPa": 383}, "notes_on_the_results": {"notes": ["Elastic constants in GPa (atoms relaxed under strains of about 1%, x along a and y in the plane of a and b): C₁₁ = 435, C₁₂ = 155, C₁₃ = 117, C₂₂ = 491, C₂₃ = 163, C₃₃ = 479, C₄₄ = 165, C₅₅ = 145, C₆₆ = 142, C₁₅ = −30.8, C₂₅ = −2.4, C₃₅ = −30.8, C₄₆ = −11.0.", "A polycrystal, by Hill's mean: bulk modulus 250 GPa, shear modulus 154 GPa, Young's modulus 383 GPa, Poisson's ratio 0.24.", "Held at HSEsol's lattice and not its own, and with its atoms relaxed, r²SCAN gives a bulk modulus of 261 GPa and a shear modulus of 156 GPa."]}, "run_times": {"this_calculation": ["r²SCAN relaxation in a fixed cell for the elastic constants, 9 runs (32 atoms, 72 k-points): from 17 s to 67 s (both of those: 5 steps) on 16 vCPUs, summing to 5.5 min.", "HSEsol relaxation in a fixed cell for the elastic constants, 8 runs (32 atoms, 18 k-points): from 2.6 min (4 steps) to 12 min (5 steps) on 16 vCPUs, summing to 47 min.", "r²SCAN single point for the elastic constants, 8 runs (32 atoms, 18 k-points): 16 to 18 s each on 4 vCPUs (AMD EPYC), summing to 2.3 min.", "r²SCAN single point for the elastic constants, 8 runs (32 atoms, 72 k-points): 15 to 38 s each on 16 vCPUs, summing to 3.7 min.", "Together these used 15 vCPU-hours."]}}